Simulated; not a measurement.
{"formula": "RbBi2F8", "space_group": "C2/m", "property": "optical response and colour of a metal", "method": {"name": "r²SCAN", "program": "dft", "known_error": "In our tests on 21 metals, its reflectance near 633 nm missed the measured one by 4 percentage points in the median, but by 19 to 28 in copper, TiN and AuAl₂, and in an earlier test by 38 in VN."}, "notes": ["The spectrum is that of independent particles, without local fields or spin–orbit coupling. The free electrons' damping isn't calculated, but taken as 0.1 eV. The transitions between bands are smeared by 0.1 eV, and their lifetimes, which would smooth peaks and dips, are left out.", "A reflectance is a flat surface's at normal incidence, and the colour is that of its mirror reflection in daylight. They and ε are means over polarisations. The film is free-standing and has that mean ε, and the sunlight is AM1.5G. The sphere is far smaller than the wavelength, and a value for a range is a mean over photon energy.", "The lowest plasmon is taken as the first energy at which ε₁ rises through zero with an ε₂ under 2, or under 5 if that zero is sharp. The strongest peak of energy loss can lie far higher."], "caution": "The crystal's structure or ground state is in some doubt; see the notes after the results.", "structure": {"cell": {"a": 7.104, "b": 10.858, "c": 4.397, "beta": 98.2}, "sites": [["Rb", "2a", 0, 0, 0], ["Bi", "4h", 0, 0.3235, 0.5], ["F", "4g", 0, 0.2699, 0], ["F", "4i", 0.4096, 0, 0.238], ["F", "8j", 0.1903, 0.1443, 0.5578]], "relaxed_in": "r²SCAN", "starting_structure": "a calculated one from the Alexandria database"}, "values": {"unscreened_plasma_energy_of_free_electrons_eV": 1.69, "least_unscreened_plasma_energy_over_polarisations_eV": 0.99, "polarisation_of_plasmon_and_onset": "in the direction in which the crystal conducts best", "lowest_plasmon_eV": 1.37, "interband_onset_eV": 3.85, "width_of_clear_window_above_plasmon_eV": 2.48, "reflectance_percent": {"450 nm": 6, "550 nm": 6, "633 nm": 6, "650 nm": 5}, "permittivity_at_633_nm": {"ε1": 2.6, "ε2": 0.31}, "interband_ε2": {"0.5 eV": 5.6, "0.75 eV": 0.64, "1 eV": 0.11, "1.25 eV": 0.01, "1.5 eV": 0.0, "2 eV": 0.35, "3 eV": 0.24, "5 eV": 1.2}, "colour_CIELAB": {"L*": 30, "a*": -1, "b*": 2, "C*": 2}, "sunlight_absorbed_by_an_opaque_piece_percent": 83, "daylight_through_a_10_nm_film_percent": 93, "width_of_hyperbolic_range_eV": 0.37, "absorption_of_a_small_sphere_in_water_um2_per_um3": {"400 to 700 nm": 2.8, "700 to 1350 nm": 7.2}, "mean_interband_ε2_from_800_to_2500_nm": 0.67}, "ground_state": {"method": "r²SCAN", "program": "dft", "energy_above_hull_meV_per_atom": 49, "magnetic_order": "none"}, "notes_on_the_results": {"notes": ["The free electrons' plasma energy is 1.69 eV (2.5 along c, 1.3 along b and 1.0 perpendicular to the bc plane). The plasmon is given for light polarised in the direction in which the crystal conducts best. With the transitions between bands, the lowest plasmon lies at 1.37 eV, where that polarisation's ε₁ rises through zero and ε₂, with the free electrons' part, is 0.23.", "Up to 8 eV, the mean ε₂ of the transitions between bands has local peaks of 0.61 at 2.3 eV, 1.7 at 4.5 eV, 0.98 at 5.8 eV and 2.5 at 7.0 eV. For light polarised in the direction in which the crystal conducts best, the ε₂ of the transitions between bands first reaches 1 at 3.85 eV. It stays under 1 from the plasmon up to 3.85 eV, which is a clear window of 2.48 eV.", "At 633 nm, depending on the polarisation, the reflectance runs from 3 to 7%, a contrast of 5 points by the unrounded values.", "Between 0.5 and 5 eV, a small sphere of it in water absorbs with its most prominent peak at 0.96 eV, where its cross-section for each volume is 47 μm² per μm³ and ε is −3.5 + 0.75i for the polarisation that absorbs most. The sphere's plasmon needs ε₁ near −3.5 and a small ε₂.", "From 0.95 eV to 1.32 eV the crystal is hyperbolic: ε₁ is negative for one polarisation and positive for another, and in both larger in size than ε₂. The loss matters least at 1.02 eV, where ε is −2.7 + 0.62i at 3° from c and 0.75 + 0.15i nearly perpendicular to the bc plane. Its lower end is set by the positive ε₁, and just beyond it ε is 0.19 + 0.25i nearly perpendicular to the bc plane. Its upper end is set by the negative ε₁, and just beyond it ε is −0.24 + 0.26i along c.", "The remaining notes are on the crystal's structure and ground state.", "The ground state's Fermi level lies about 0.7 eV below a gap of about 4.8 eV, with 1 hole between them for every 11 atoms.", "By the formula's charges, its Bi has a partly filled s shell, so in the real crystal those ions may split into two valences and open a gap. In our tests BaBiO₃, SrBiO₃ and BiO₂ were metals with one Bi site, but had gaps in lower forms with two."]}, "run_times": {"this_property": ["r²SCAN single point with independent-particle optics (11 atoms, 360 k-points, 180-point k-mesh for the optics, 100 bands, k·p interpolation between the k-points): 47 s on 16 vCPUs (Intel Xeon)."]}}